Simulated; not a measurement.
{"material": "amorphous Si₇₂Ba₂₈ oxynitride with 40% N", "nominal_atomic_percent": {"Ba": 11.51, "N": 23.56, "O": 35.34, "Si": 29.59}, "how_its_cells_were_made": "The learned potential PET-MAD-S 1.6 cooled 6 melts of about 102 atoms (starting temperature 3900 to 4400 K) at 86 to 97 K/ps, with its pressure corrected to DFT's, to 45% of their starting temperature, and then to 300 K in a few ps. VASP, in r²SCAN+rVV10 without spin, then relaxed each glass's atoms and volume at 0 K. Springs kept the hot anions from pairing. So fast a quench leaves more disorder than a real glass has, and the composition may really crystallise or unmix.", "cell": "Number 6 of 6. One cell's values scatter about the glass's.", "atoms_in_the_cell": {"Ba": 11, "N": 24, "O": 37, "Si": 31}, "structure": {"method": "A learned potential's quench, last relaxed in r²SCAN+rVV10 by our DFT code.", "cubic_cell_side_angstrom": 11.365, "positions_angstrom": {"Ba": [[7.1, 10.82, 5.42], [3.81, 0.83, 2.49], [4.1, 5.47, 0.48], [4.45, 9.79, 9.74], [10.3, 10.56, 2.92], [2.3, 1.44, 6.02], [7.54, 3.33, 6.86], [1.77, 3.17, 9.63], [9.03, 1.46, 10.07], [9.51, 5.16, 0.31], [5.87, 6.97, 6.47]], "N": [[5.59, 2.99, 1.16], [6.52, 10.19, 2.72], [5.24, 4.41, 8.48], [7.85, 3.89, 2.81], [2.57, 9.09, 5.83], [4.02, 9.52, 1.62], [8.49, 8.59, 6.82], [1.85, 5.31, 2.37], [0.21, 9.98, 10.48], [2.05, 9.99, 8.26], [8.02, 1.13, 2.22], [9.17, 8.91, 9.65], [1.61, 2.58, 1.65], [6.53, 2.09, 9.75], [9.83, 5.55, 4.12], [1.87, 7.11, 7.77], [6.86, 5.9, 0.2], [2.04, 8.07, 3.23], [7.08, 8.37, 0.18], [2.54, 4.4, 7.1], [8.29, 6.72, 2.6], [9.97, 8.45, 4.37], [3.03, 3.17, 3.97], [4.58, 8.75, 4.34]], "O": [[1.85, 7.71, 0.87], [0.7, 5.93, 5.64], [1.53, 10.34, 1.49], [5.22, 4.73, 3.17], [11.08, 0.2, 8.35], [11.0, 3.06, 11.07], [0.17, 5.13, 8.7], [11.33, 8.73, 6.86], [4.89, 7.4, 10.19], [0.39, 0.99, 4.03], [3.17, 6.53, 5.37], [4.19, 2.35, 10.44], [9.87, 8.64, 0.59], [5.15, 9.65, 6.92], [7.1, 7.41, 8.91], [1.7, 0.45, 10.32], [8.62, 0.9, 7.47], [0.17, 3.54, 4.7], [4.17, 2.29, 7.78], [9.26, 2.12, 4.41], [5.85, 0.42, 0.51], [2.18, 5.6, 10.16], [4.17, 0.01, 5.12], [7.31, 5.38, 5.09], [10.9, 1.72, 6.38], [9.43, 6.54, 8.34], [9.98, 10.66, 5.88], [5.71, 7.47, 2.3], [11.15, 0.74, 0.82], [4.92, 4.08, 5.84], [8.24, 10.72, 0.39], [5.68, 2.51, 3.9], [9.12, 3.98, 8.98], [11.04, 7.0, 2.24], [0.11, 7.3, 10.05], [10.0, 4.56, 6.62], [10.21, 2.84, 2.12]], "Si": [[4.13, 9.86, 5.67], [8.46, 9.2, 11.22], [8.58, 7.94, 8.35], [5.68, 1.97, 11.24], [1.58, 8.75, 7.19], [8.77, 2.44, 2.82], [1.3, 6.84, 2.23], [10.86, 2.06, 4.77], [10.0, 5.04, 8.19], [0.94, 10.77, 9.14], [9.85, 7.12, 3.39], [2.02, 3.74, 2.77], [2.1, 5.9, 6.51], [10.86, 4.94, 5.27], [3.02, 7.98, 4.59], [7.09, 11.27, 1.57], [4.56, 3.71, 4.29], [7.04, 7.09, 1.44], [4.12, 3.97, 7.29], [6.2, 3.47, 2.58], [6.45, 7.13, 10.43], [5.25, 9.03, 2.69], [2.5, 8.95, 1.78], [0.86, 11.07, 0.2], [0.06, 2.39, 1.11], [1.2, 6.36, 9.2], [10.09, 0.45, 7.03], [5.15, 2.83, 9.1], [8.16, 5.34, 3.75], [9.94, 8.92, 5.98], [10.66, 8.6, 10.48]]}}, "density": {"method": "The volume that VASP's r²SCAN+rVV10 gave after the learned potential's quench.", "known_error": "It was 4% from the measured density (root mean square) in 45 oxide glasses and dense films.", "g_per_cm3": 3.74}, "thermal_conductivity": {"method": "Calculated by the harmonic theory of Allen and Feldman, in r²SCAN+rVV10 without spin, by our plane-wave PAW DFT code. That relaxed the cell's atoms again at its volume, to 0.003 eV/Å, and found its force constants by perturbation theory, at 500 eV and Γ. They were interpolated to 4×4×4 wavevectors, with the long-ranged forces of the Born charges. A mode's diffusivity sums its couplings to the others by the heat flux, and we gave that sum's delta function a Gaussian's standard deviation of 1.4 meV, which is four spacings of the lower half of the modes. The modes have Bose–Einstein statistics, and the structure is frozen at every temperature. Anharmonicity, the long free paths of sound waves, any electrons' heat and a film's interfaces are left out.", "known_error": "It usually reads low, and it failed its check on films. For about 55 bulk oxide glasses at room temperature, it gave a median 0.8 of the measured value, and 0.65 to 1.1 for eight in ten. About a quarter of those were measured as diffusivities, which we multiplied by our own heat capacities. For 19 oxide and nitride films the median was 0.8 too, but that range was 0.5 to 1.6, and it predicted the changes between one laboratory's films no better than assuming none. In–Zn and In–Ga–Zn oxides read 0.45 to 0.75, and no oxide of Hf or Zr could be checked. Other temperatures are nearly unchecked, and the cold values can be much lower still, as Si₃N₄'s was at 100 K.", "at_300_k_w_per_m_k": 0.759, "along_x_y_and_z_at_300_k_w_per_m_k": [0.685, 0.686, 0.904], "by_temperature_w_per_m_k": {"100 K": 0.355, "150 K": 0.506, "200 K": 0.617, "250 K": 0.698, "300 K": 0.759, "400 K": 0.84, "500 K": 0.89, "600 K": 0.922}}, "dielectric_response": {"method": "Perturbation theory in r²SCAN+rVV10 by our DFT code, on a shifted 2×2×2 mesh, with the ions' part from the harmonic modes at Γ. One soft mode can dominate that part in a cell.", "known_error": "These weren't themselves checked against measurements. In 356 oxide cells both constants were a median 2% above those of a method in VASP, whose static constant erred by about 25% against measured oxides. That one was 1.6 to 1.8 times too high for five of nine films with much La or Zr, and only 0.4 to 0.6 of the four highest measured constants, those of Nb₂O₅, SrTa₂O₆, LaLuO₃ and a bismuth borate.", "electronic_dielectric_constant": 3.19, "static_dielectric_constant": 11.0, "mean_born_charges_e": {"Ba": 2.69, "N": -2.23, "O": -1.94, "Si": 3.08}}, "run_times": ["r²SCAN+rVV10 relaxation, perturbation theory with a field and Allen–Feldman sums in our DFT code (103 atoms): 491 s on 16 vCPUs (AMD EPYC)."]}